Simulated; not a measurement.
{"formula": "GeF2", "space_group": "P2_12_12_1", "property": "surface energy and band edges", "of": {"face": "(0 0 1)", "termination": "F, with Ge at 1.26 Å beneath it as cut"}, "method": {"name": "r²SCAN+rVV10 on a slab, with HSE06 for the band edges that are marked so", "program": "dft", "known_error": "In our tests on ten faces, ionisation energies were on average 0.4 eV off in HSE06 and 0.8 in r²SCAN, and up to 1.1 and 1.7 too low (MgO), and seven faces' affinities 0.3 and 0.4 eV off on average, and up to 0.9 and 1.2; the surface energy is untested."}, "notes": ["The cut parts groups that share a corner in the crystal, and leaves the bridging F on only one of them. Such a face may bond again in a way that wasn't found, and lie much lower.", "Layers, chains or molecules can stay where the learned potential left them, with forces under the limit, so the outer atoms' moves are unsure.", "The cut isn't flat, but goes round some atoms.", "The cut breaks 8.8 Ge–F (2.11 Å) bonds per nm², for the two new faces together.", "The slab is bare and stoichiometric. A learned potential (PET-OMat) chose its cut and starting positions, from which r²SCAN+rVV10 relaxed it, with its middle held. A reconstruction may have been missed.", "The remaining notes are on the crystal's structure and ground state.", "The gap of a halide in r²SCAN+rVV10 is typically 25 to 35% too narrow, by our tests."], "values": {"surface_energy_J_per_m2": 0.28, "ionisation_energy_eV": 7.24, "electron_affinity_eV": 2.82, "ionisation_energy_hse06_eV": 7.61, "electron_affinity_hse06_eV": 2.43, "gap_at_face_eV": 4.43, "tensile_surface_stress_averaged_over_directions_N_per_m": 0.1, "outer_atoms_move_out_from_slab_middle_A": {"F": -0.44}}, "structure": {"cell": {"a": 4.458, "b": 5.118, "c": 8.02}, "sites": [["Ge", "4a", 0.2479, 0.0052, 0.1271], ["F", "4a", 0.0399, 0.5886, 0.5275], ["F", "4a", 0.0691, 0.2337, 0.2841]], "relaxed_in": "r²SCAN+rVV10", "starting_structure": "a measured one from the Crystallography Open Database", "slab": {"atoms": 36, "thickness_A": 24.1, "surface_cell": {"a": 4.46, "b": 5.12, "gamma": 90.0}}}, "ground_state": {"method": "r²SCAN+rVV10", "program": "dft", "energy_above_hull_meV_per_atom": 21, "magnetic_order": "none"}, "notes_on_the_results": {"notes": ["The remaining notes are on the crystal's structure and ground state.", "Its volume ends 9% smaller than in the measured structure from which it began. The calculation leaves out thermal and zero-point expansion."]}, "run_times": {"this_property": ["The learned potential PET-OMat, first guess at the structure, which DFT may not use (12 atoms): 12 s on 4 vCPUs (AMD EPYC).", "The learned potential PET-OMat, screening and relaxations of candidate slabs, 4 runs (at most 128 atoms): from 70 s (1 face) to 5.6 min (12 faces) on 16 vCPUs, summing to 9.5 min.", "r²SCAN+rVV10 relaxation in a fixed cell, 6 runs (cell with vacuum): from 36 s (48 atoms, 8 k-points, 6 steps) to 63 s (36 atoms, 8 k-points, 14 steps) on 16 vCPUs (AMD EPYC), summing to 4.8 min.", "r²SCAN+rVV10 single point, 6 runs (cell with vacuum): from 10 s (24 atoms, 20 k-points) to 25 s (36 atoms, 20 k-points) on 16 vCPUs (AMD EPYC), summing to 2.0 min.", "r²SCAN+rVV10 single point, 6 runs: from 11 s (12 atoms, 75 k-points) to 36 s (36 atoms, 6 k-points, cell with vacuum) on 4 vCPUs (AMD EPYC), summing to 2.1 min.", "r²SCAN+rVV10 single point with band energies, 3 runs (cell with vacuum): from 43 s (36 atoms, 20 k-points, bands at 33 k-points) to 65 s (48 atoms, 15 k-points, bands at 26 k-points) on 16 vCPUs (AMD EPYC), summing to 2.7 min.", "r²SCAN+rVV10 single point with band energies, 2 runs (12 atoms, bands at 1 k-point): 8 s (32 k-points) and 9 s (54 k-points) on 4 vCPUs (AMD EPYC).", "HSE06 single point with band energies (12 atoms, 32 k-points, bands at 3 k-points): 27 s on 16 vCPUs (AMD EPYC).", "HSE06 single point, 3 runs (cell with vacuum): from 2.0 min (24 atoms, 9 k-points) to 7.2 min (36 atoms, 6 k-points) on 16 vCPUs (AMD EPYC), summing to 13 min.", "Together these used 8.9 vCPU-hours.", "These runs were for 3 cuts of its faces together."]}}